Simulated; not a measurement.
{"formula": "C5H5BClNO2", "space_group": "P2_1/c", "property": "band gap", "method": {"name": "HSE06, without phonons or spin–orbit coupling, but for the values that name the coupling", "program": "dft", "known_error": "In our tests on crystals of molecules or rare-gas atoms, HSE06's gap was 2 to 4.6 eV narrower than our G₀W₀'s and 3.8 narrower than one measured band gap, though 0.3 above one edge of absorption."}, "notes": ["HSE06's band edges were sought on its k-mesh, at points where the ground state's bands lie at or near their edges, and where its own levels pointed to a narrower gap. So a place that symmetry doesn't fix is usually taken from those bands, and is only rough.", "Coordinates of k are in the reciprocal axes of the conventional cell."], "structure": {"cell": {"a": 8.897, "b": 7.044, "c": 12.808, "beta": 127.35}, "sites": [["C", "4e", 0.0354, 0.2465, 0.0901], ["C", "4e", 0.125, 0.1818, 0.4548], ["C", "4e", 0.143, 0.6924, 0.5215], ["C", "4e", 0.1726, 0.7084, 0.6412], ["C", "4e", 0.174, 0.1915, 0.5801], ["H", "4e", 0.0687, 0.2399, 0.1868], ["H", "4e", 0.1696, 0.6491, 0.3185], ["H", "4e", 0.3081, 0.6702, 0.7323], ["H", "4e", 0.3138, 0.1513, 0.6654], ["H", "4e", 0.4447, -0.0018, 0.8831], ["B", "4e", 0.3021, 0.6112, 0.5158], ["O", "4e", 0.2814, 0.595, 0.4013], ["O", "4e", 0.4641, 0.549, 0.6293], ["N", "4e", 0.0424, 0.7286, 0.1541], ["Cl", "4e", 0.2924, 0.1, 0.4367]], "relaxed_in": "r²SCAN+rVV10", "starting_structure": "a measured one from the Crystallography Open Database"}, "values": {"band_gap_eV": 4.92, "gap_type": "indirect", "valence_top_at": "Γ", "conduction_bottom_at": "near k = (0.5, 0.42, 0)", "least_direct_gap_eV": 4.96, "least_direct_gap_at": "near k = (0.5, 0.33, 0)", "band_gap_with_spin_orbit_eV": 4.92}, "ground_state": {"method": "r²SCAN+rVV10", "program": "dft", "energy_above_hull_meV_per_atom": 311, "band_gap_eV": 4.12, "magnetic_order": "none"}, "notes_on_the_results": {"notes": ["Spin–orbit coupling doesn't change the gap in r²SCAN on this structure, and so is taken not to change HSE06's."]}, "run_times": {"this_property": ["HSE06 single point with band energies (60 atoms, 12 k-points, bands at 9 k-points): 85 s on 16 vCPUs (Intel Xeon).", "r²SCAN single point, 2 runs (60 atoms): 7 s (18 k-points) and 22 s (72 k-points) on 16 vCPUs (Intel Xeon).", "r²SCAN single point with band energies, 3 runs (60 atoms, 18 k-points): from 20 s (bands at 45 k-points) to 28 s (bands at 39 k-points) on 16 vCPUs (Intel Xeon), summing to 72 s.", "r²SCAN+SOC single point with band energies (60 atoms, 18 k-points, with a search for the band edges over many further k-points): 40 s on 16 vCPUs (Intel Xeon).", "Together these used 60 vCPU-minutes.", "Of these, the runs added for a study of the band edges with spin–orbit coupling (methods run: r²SCAN, r²SCAN+SOC) used 38 vCPU-minutes.", "A calculation may also rest on runs that weren't added for it."]}}